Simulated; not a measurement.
{"formula": "YMnAu4", "space_group": "P4/mmm", "property": "Bader charges", "method": {"name": "r²SCAN, with Bader's analysis of the density", "program": "our DFT code", "known_error": "In our tests on over 100 crystals, our DFT code's and VASP's mean charges of an element differed by 0.01 e in the median, and by about 0.3 e at most, in perchlorates, where our DFT code's match a calculation with all the electrons."}, "notes": ["Sites are numbered by element in the order of the structure's list, and are given only where an element's atoms differ by 0.05 e or more.", "A Bader charge is not an oxidation state: in a salt it's usually smaller, and in an alloy it also counts how the atoms share the space.", "Our own script averages the atoms' charges, and gives any maximum of the density on a bond between two like atoms of a non-metal or metalloid to those atoms.", "Electrons between the atoms, as in an electride, count as an atom's unless the density has a maximum there.", "The values leave out spin–orbit coupling.", "The remaining notes are on the crystal's structure and ground state.", "r²SCAN can give a metal moments that are too large, or that the real one lacks, and can choose the wrong order."], "caution": "The crystal's structure or ground state is in some doubt; see the notes after the results.", "values": {"mean_charges_e": {"Y": 1.79, "Mn": 1.05, "Au": -0.71}, "charges_of_unlike_sites_e": {"Au1": -0.57, "Au2": -0.85}, "mean_basin_volumes_Å3": {"Y": 13.9, "Mn": 11.8, "Au": 22.0}}, "structure": {"cell": {"a": 3.581, "c": 8.868}, "sites": [["Y", "1a", 0, 0, 0], ["Mn", "1d", 0.5, 0.5, 0.5], ["Au", "2g", 0, 0, 0.3454], ["Au", "2h", 0.5, 0.5, 0.1813]], "relaxed_in": "r²SCAN", "starting_structure": "a calculated one from the Open Quantum Materials Database"}, "ground_state": {"method": "r²SCAN", "program": "our DFT code", "energy_above_hull_meV_per_atom": 55, "magnetic_order": "antiferromagnetic"}, "notes_on_the_results": {"notes": ["The remaining notes are on the crystal's structure and ground state.", "In its magnetic order, a distortion shifts atoms by up to 0.01 Å, which is averaged out in the structure that is given."]}, "run_times": {"this_property": ["Our DFT code, r²SCAN single point with Bader charges (24 atoms, 196 k-points, spin-polarised): 84 s on 16 vCPUs (AMD EPYC)."]}}